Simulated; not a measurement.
{"formula": "Sr2EuSbBr3", "space_group": "P4/mmm", "property": "refractive index and optical absorption", "method": {"name": "r²SCAN+rVV10 by independent particles, moved to HSE06's gap, without excitons, local fields, phonons or spin–orbit coupling", "program": "dft", "known_error": "We have no test on magnets, and in our tests on 54 other crystals with direct gaps over 1.2 eV, it missed the refractive index measured below the gap by 3% on average."}, "notes": ["The onsets share the error of HSE06's gap. In our tests on three rock-salt chalcogenides of divalent europium, HSE06's gap was 1 to 1.5 eV narrower than the measured one, and we have no test on its other compounds.", "The remaining notes are on the crystal's structure and ground state.", "r²SCAN can make the volume of a compound of divalent Eu 5% too small.", "r²SCAN puts europium's filled 4f states too high, so the real gap may be much wider than r²SCAN's.", "With spin–orbit coupling a gap in r²SCAN+rVV10 is usually too narrow, so it needn't be nearer the real one than the gap without.", "r²SCAN+rVV10 can choose the wrong magnetic order, or give one to a crystal that really has none."], "caution": "Some of these results are doubtful; see the notes after them.", "structure": {"cell": {"a": 6.363, "c": 6.333}, "sites": [["Sr", "2e", 0, 0.5, 0.5], ["Eu", "1a", 0, 0, 0], ["Sb", "1b", 0, 0, 0.5], ["Br", "1d", 0.5, 0.5, 0.5], ["Br", "2f", 0, 0.5, 0]], "relaxed_in": "r²SCAN+rVV10", "starting_structure": "a calculated one from the Open Quantum Materials Database"}, "values": {"refractive_index_at_long_wavelengths": 2.11, "electronic_permittivity": 4.46, "refractive_index_at_589_nm": 2.31, "refractive_index_at_589_nm_by_polarisation": {"across c": 2.26, "along c": 2.41}, "birefringence_at_long_wavelengths": 0.082, "birefringence_at_589_nm": 0.153, "abbe_number": null, "onset_of_direct_absorption_at_1_per_μm_eV": 1.84, "onset_above_band_gap_eV": 0.02, "onset_of_direct_absorption_at_10_per_μm_eV": 3.12, "direct_absorption_at_589_nm_per_μm": 8.2, "efficiency_of_an_ideal_solar_cell_0.5_μm_thick_by_direct_absorption_percent": 25.8}, "ground_state": {"method": "r²SCAN+rVV10", "program": "dft", "energy_above_hull_meV_per_atom": 42, "magnetic_order": "antiferromagnetic"}, "notes_on_the_results": {"notes": ["Every transition is moved up by 1.21 eV, which makes the least direct gap 1.82 eV, as in HSE06. That is also its band gap.", "The transition across r²SCAN+rVV10's least direct gap is weak: its Kane energy 2|p|²/m is 0.28 eV, as a mean over polarisations (0.43 across c and 0.00 along c). That is summed over the 2 transitions within about 0.03 eV of the lowest. The first transition at that point whose mean Kane energy is 1 eV or more lies 1.08 eV higher.", "The polarisations' onsets lie close together: their spread, from where one reaches 1 per μm to where all do, is 0.03 eV.", "Up to 9 eV, the mean ε₂, smoothed by 0.1 eV, has 5 peaks, of which the lowest in energy and the most prominent are 1.5 at 2.1 eV, 3.0 at 3.7 eV, 3.6 at 5.9 eV and 4.3 at 8.0 eV.", "Light of 589 nm lies above the direct gap, so the index there is the real part of a complex one, which we haven't tested and which can change fast with the wavelength. The mean index doesn't rise from 656 nm to 486, where it is 2.48 and 2.17, so it has no Abbe number.", "Sunlight (AM1.5G) offers 19.1 mA/cm² above the band gap of 1.82 eV, of which a film 500 nm thick on a mirror, with no reflection at its front, absorbs 18.4. With only the radiative loss of a perfect absorber with that gap, a film's efficiency would be 25.8%. That is as uncertain as the absorption near the edge.", "The shift exceeds the gap that it corrects, so the strength of the absorption near the edge is uncertain. Where that absorption is strong, the index is uncertain too, even at long wavelengths. In a magnet one shift for all transitions is crude, and those within an ion's own shell, which colour many such crystals, are missing. If p, d or f levels of Sb form a band edge, spin–orbit coupling mixes them, which can brighten a weak or forbidden transition, though not one that parity forbids. r²SCAN+rVV10 misplaces the f levels of Eu, so the transitions from or to them are unreliable.", "Spin–orbit coupling, which is left out, narrows the band gap by an estimated 0.23 eV, and may move the onsets by as much. The absorption at 589 nm could then be much stronger."]}, "run_times": {"this_property": ["HSE06 single point with band energies (14 atoms, 18 k-points, bands at 4 k-points, spin-polarised): 50 s on 16 vCPUs (Intel Xeon).", "r²SCAN+rVV10 single point with independent-particle optics (14 atoms, 72 k-points, 204 bands, k·p interpolation between the k-points, spin-polarised): 1.9 min on 16 vCPUs (Intel Xeon).", "r²SCAN+rVV10 single point with independent-particle optics (14 atoms, 72 k-points, 1 k-point for the optics, 69 empty bands, spin-polarised): 37 s on 16 vCPUs (Intel Xeon).", "Together these used 54 vCPU-minutes."]}}